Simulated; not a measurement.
{"formula": "NaFe3Cl12", "space_group": "R3c", "property": "orbital make-up of the electronic states", "method": {"name": "r²SCAN+U+rVV10 (U = 2.5 eV on Fe), with Löwdin's projections of the states", "program": "our DFT code", "known_error": "In our tests on eleven compounds of Cr to Ni, VASP's U, which acts on other orbitals than our DFT code's, gave the d states 1 to 9 points more of the valence edge, in one made the lowest empty state another band's, and moved the d states' centre up by up to 0.4 eV and the anion's p down by up to 0.6 in the five where those were compared, while another choice of orbitals often changes a share by 10 to 60% of itself."}, "notes": ["Our DFT code projects the states on free atoms' orbitals, made orthogonal by Löwdin's method, and our own script averages over energy, so counts and shares are approximate.", "A shell's centre is the mean energy of the middle 80% of its filled states, over all its element's atoms, and its marks are the means around their 10% and 90% points. Its count includes its share of the bonds, so a formally empty shell has one too.", "Energies are from the Fermi level, and states are counted down to −12 eV, or −17 for Cl 3p. A shell may have gaps between its marks, so its centre is a mean and needn't be a level. Weight in a distant band can pull a mark far out, and the centre too.", "The U lowers the filled states of the shell that it acts on and raises the empty ones, so these figures depend on its size.", "Densities of states are of both spins, and are converged to about 5%, except beside narrow peaks and in dips. Those at the Fermi level are averaged over about 0.1 eV, so beside a steep edge they take in its tail.", "The rest of the states lies in shells that aren't named, such as most elements' outer s, or in no orbital, as between the atoms. Most metals' empty p shells aren't projected on, so their neighbours' counts and shares take in part of that weight.", "The remaining notes are on the crystal's structure and ground state.", "r²SCAN+U+rVV10 can choose the wrong magnetic order, or give one to a crystal that really has none."], "caution": "The crystal's structure or ground state is in some doubt; see the notes after the results.", "values": {"filled_shells": {"Fe 3d": {"electrons_per_atom": 5.8, "centre_eV": -5.23, "lower_mark_eV": -6.0, "upper_mark_eV": -1.4}, "Cl 3p": {"electrons_per_atom": 5.4, "centre_eV": -1.55, "lower_mark_eV": -3.3, "upper_mark_eV": -0.4}}, "states_at_the_fermi_level_per_eV_per_atom": 0.48, "mean_states_per_eV_per_atom_in_ranges_from_the_fermi_level": {"−1.5 to 0 eV": 1.48, "−0.3 to 0 eV": 0.63, "0 to 0.3 eV": 0.4, "0 to 1.5 eV": 0.082}, "shares_at_the_fermi_level_percent": {"Cl 3p": 92, "Fe 3d": 7, "the rest": 1}, "states_at_the_fermi_level_per_eV_per_atom_of_its_element": {"Fe 3d": 0.18, "Cl 3p": 0.59}}, "structure": {"cell": {"a": 10.077, "c": 31.392}, "sites": [["Na", "6a", 0, 0, 0], ["Fe", "18b", 0.0147, 0.306, 0.1101], ["Cl", "18b", 0.084, 0.5197, 0.7199], ["Cl", "18b", 0.0758, 0.5125, 0.8338], ["Cl", "18b", 0.0894, 0.5638, 0.4518], ["Cl", "18b", 0.1002, 0.5546, 0.1029]], "relaxed_in": "r²SCAN+U+rVV10 (U = 2.5 eV on Fe)", "starting_structure": "a calculated one from the Alexandria database"}, "ground_state": {"method": "r²SCAN+U+rVV10", "program": "our DFT code", "energy_above_hull_meV_per_atom": 164, "magnetic_order": "ferromagnetic"}, "notes_on_the_results": {"notes": ["Within 1.5 eV of the Fermi level the density of states, per eV and atom and averaged over about 0.1 eV, is highest (2.29) at −0.45 eV. It stays above half of that from −2.08 to −0.28 eV, which reaches beyond those 1.5 eV. Within 1.5 eV of the Fermi level it is lowest (0.000) at +1.40 eV.", "The remaining notes are on the crystal's structure and ground state.", "The crystal's relaxation moved far from the starting structure.", "The electrons with a U may settle in several states, and this is the lowest that a search found in this cell.", "The ground state's Fermi level lies about 0.3 eV below a gap of about 2.2 eV, with 4 holes between them for every 32 atoms.", "The crystal comes out as a metal with its U, which suits insulators: a U favours moments, and an order of charges or orbitals that would open a gap can be missed."]}, "run_times": {"this_property": ["Our DFT code, r²SCAN+U+rVV10 single point with density of states (32 atoms, 5×5×5 k-mesh, 8×8×8 k-mesh for the density of states, spin-polarised): 17 min on 16 vCPUs (Intel Xeon)."]}}